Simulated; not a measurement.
{"formula": "Hg2Cd3SeS4", "space_group": "I-4m2", "property": "large polarons", "method": {"name": "r²SCAN+rVV10, by Fröhlich's model and Feynman's solution of it, from the band masses, the Born charges and the vibrations at Γ, with the response to a field in r²SCAN", "program": "dft", "known_error": "In our tests on six simple semiconductors and halides, the electrons' coupling lay within 20% of the value that follows from measurements in five (listed by Devreese, arXiv:cond-mat/0004497) and was half of it in CuCl (whose measured phonon we took from memory), and holes, edges of d or f bands and compounds of Pb, Bi or Po weren't tested."}, "notes": ["Spin–orbit coupling is left out. Where the edge is made of the p, d or f levels of Hg or Se, it can change a mass severalfold, and the other values change with the mass.", "Masses are in electron masses, at the polar phonons' energy from each band edge, and α is the Fröhlich coupling. The model leaves out short-range forces, which can trap a carrier whatever its α."], "caution": "Some of these results are doubtful; see the notes after them.", "structure": {"cell": {"a": 4.187, "c": 29.554}, "sites": [["Hg", "4e", 0, 0, 0.1953], ["Cd", "2a", 0, 0, 0], ["Cd", "4e", 0, 0, 0.4029], ["Se", "2c", 0, 0.5, 0.25], ["S", "4f", 0, 0.5, 0.0485], ["S", "4f", 0, 0.5, 0.6455]], "relaxed_in": "r²SCAN+rVV10", "starting_structure": "a calculated one, made by putting other elements into a structure from the Materials Project or the Crystallography Open Database and relaxing it with the learned potential PET-OMat"}, "values": {"electron_frohlich_coupling": null, "electron_polaron_binding_meV": null, "electron_polaron_mass_m_e": null, "hole_frohlich_coupling": null, "hole_polaron_binding_meV": null, "hole_polaron_mass_m_e": null, "mean_longitudinal_polar_phonon_meV": null}, "ground_state": {"method": "r²SCAN+rVV10", "program": "dft", "energy_above_hull_meV_per_atom": 20, "magnetic_order": "none"}, "notes_on_the_results": {"notes": ["A polar vibration is so soft that the coupling depends on small errors in the forces. The lowest polar one lies at 9 cm⁻¹, and its kinetic energy is 88% Hg.", "ε∞ is 7.55 and ε₀ is 13.8, and 1/ε∞ − 1/ε₀, as a mean over directions, is 0.0598. The longitudinal polar modes that screen most lie between 18 and 35 meV. Of all this, only ε∞ counts as a value.", "Electrons, at Γ: the conductivity mass is 0.074, and α uses ⟨√m⟩² = 0.075. Summed over the polar modes, α is 0.41, and with a mean phonon of 24 meV the length √(ħ/2mω) is 45.8 Å. The polaron is bound by 10.0 meV, and its mass is 0.080. None of these numbers for the electrons counts as a value, since they rest on that soft vibration.", "Holes, at Γ: the conductivity mass is 0.55, and α uses ⟨√m⟩² = 0.62, over 2 bands. Summed over the polar modes, α is 1.16, and with a mean phonon of 25 meV the length √(ħ/2mω) is 15.8 Å. The polaron is bound by 29.1 meV, and its mass is 0.74. With the band's anisotropy, the coupling is taken to add to the polaron's mass as α = 1.58 would in a round band. By direction and band, the masses run from about 0.074 to 3.1 or more, so one mass stands for them only roughly. None of these numbers for the holes counts as a value, since they rest on that soft vibration.", "The lowest vibration at Γ, at 9 cm⁻¹, is too near zero to tell whether the crystal would distort.", "With so narrow a calculated gap, ε∞ and a light band's mass can be far off, and the polarons' values with them.", "The remaining notes are on the crystal's structure and ground state.", "In r²SCAN+rVV10, a gap as narrow as this crystal's is often half the real one, or less."]}, "run_times": {"this_property": ["r²SCAN+rVV10 finite-difference Γ-point phonons with their ground state (10 atoms, 243 k-points): 4.4 min on 16 vCPUs (AMD EPYC).", "r²SCAN DFPT permittivity and Born charges with their ground state (10 atoms, 243 k-points, 1,944-point k-mesh for the field's response in a reduced basis): 10 min on 16 vCPUs (AMD EPYC).", "r²SCAN DFPT permittivity and Born charges with their ground state (10 atoms, 675 k-points, 2,880-point k-mesh for the field's response in a reduced basis): 32 min on 32 vCPUs (Intel Xeon).", "r²SCAN+rVV10 single point with band energies (10 atoms, 128 k-points, bands at 49 k-points): 19 s on 16 vCPUs (Intel Xeon).", "Together these used 21 vCPU-hours."]}}